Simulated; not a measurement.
{"formula": "La2CoSi3", "space_group": "Fmmm", "property": "orbital make-up of the electronic states", "method": {"name": "r²SCAN, with Löwdin's projections of the states", "program": "our DFT code", "known_error": "In our tests on 61 crystals, our DFT code and VASP agreed within 0.05 eV on a centre and 1 point on a share nine times in ten, but another choice of orbitals often changes a share by 10 to 60% of itself, and typically moves a centre by 0.1 eV, or by 0.3 for an early metal's d and 0.7 for a metal's p."}, "notes": ["Our DFT code projects the states on free atoms' orbitals, made orthogonal by Löwdin's method, and our own script averages over energy, so counts and shares are approximate.", "A shell's centre is the mean energy of the middle 80% of its filled states, over all its element's atoms, and its marks are the means around their 10% and 90% points. Its count includes its share of the bonds, so a formally empty shell has one too.", "Energies are from the Fermi level, and states are counted down to −12 eV, or −17 for La 5d and Si 3p. A shell may have gaps between its marks, so its centre is a mean and needn't be a level. Weight in a distant band can pull a mark far out, and the centre too.", "Densities of states are of both spins, and are converged to about 5%, except beside narrow peaks and in dips. Those at the Fermi level are averaged over about 0.1 eV, so beside a steep edge they take in its tail.", "The rest of the states lies in shells that aren't named, such as most elements' outer s, or in no orbital, as between the atoms. Most metals' empty p shells aren't projected on, so their neighbours' counts and shares take in part of that weight.", "The d shell of La is wide enough to take in part of the neighbours' states, so its weight in the filled states and at the Fermi level can be too high.", "The f shell of La is empty in the free atom, so its count is mixed in from other states, and its weight in the filled states and at the Fermi level depends much on the projection.", "The remaining notes are on the crystal's structure and ground state.", "r²SCAN puts the magnetic metals Cr, Fe and Co too low in energy beside many of their compounds, so one that has been made can seem unstable, most of all where that element is among its competing phases."], "caution": "The crystal's structure or ground state is in some doubt; see the notes after the results.", "values": {"filled_shells": {"La 5d": {"electrons_per_atom": 2.2, "centre_eV": -2.37, "lower_mark_eV": -7.5, "upper_mark_eV": -0.4}, "La 4f": {"electrons_per_atom": 0.2, "centre_eV": -1.66, "lower_mark_eV": -5.0, "upper_mark_eV": -0.3}, "Co 3d": {"electrons_per_atom": 7.9, "centre_eV": -1.85, "lower_mark_eV": -3.3, "upper_mark_eV": -0.6}, "Si 3p": {"electrons_per_atom": 2.9, "centre_eV": -2.97, "lower_mark_eV": -7.0, "upper_mark_eV": -0.9}}, "states_at_the_fermi_level_per_eV_per_atom": 0.44, "mean_states_per_eV_per_atom_in_ranges_from_the_fermi_level": {"−1.5 to 0 eV": 0.81, "−0.3 to 0 eV": 0.45, "0 to 0.3 eV": 0.61, "0 to 1.5 eV": 0.49}, "shares_at_the_fermi_level_percent": {"La 5d": 44, "Co 3d": 30, "Si 3p": 13, "La 4f": 3, "the rest": 9}, "states_at_the_fermi_level_per_eV_per_atom_of_its_element": {"La 5d": 0.57, "La 4f": 0.045, "Co 3d": 0.79, "Si 3p": 0.12}}, "structure": {"cell": {"a": 8.189, "b": 8.838, "c": 14.124}, "sites": [["La", "8f", 0.25, 0.25, 0.25], ["La", "8h", 0, 0.2488, 0], ["Co", "8i", 0, 0, 0.163], ["Si", "8i", 0, 0, 0.3269], ["Si", "16n", 0.244, 0, 0.0857]], "relaxed_in": "r²SCAN", "starting_structure": "a calculated one from the Alexandria database"}, "ground_state": {"method": "r²SCAN", "program": "our DFT code", "energy_above_hull_meV_per_atom": 11, "magnetic_order": "antiferromagnetic"}, "notes_on_the_results": {"notes": ["Within 1.5 eV of the Fermi level the density of states, per eV and atom and averaged over about 0.1 eV, is highest (1.16) at −1.35 eV. Within 1.5 eV of the Fermi level it is lowest (0.23) at +1.00 eV.", "The remaining notes are on the crystal's structure and ground state.", "The crystal lies 11 meV per atom above another structure of this formula, one built by analogy in space group P6/mmm.", "Only some starts reach its moments, and DFT often gives such a metal moments that the real one lacks, so this one's may not be real.", "In its magnetic order, a distortion strains the crystal by up to 0.2% and shifts atoms by up to 0.04 Å, which is averaged out in the structure that is given."]}, "run_times": {"this_property": ["Our DFT code, r²SCAN single point with density of states (24 atoms, 140 k-points, 648-point k-mesh for the density of states, spin-polarised): 9.2 min on 16 vCPUs (AMD EPYC)."]}}